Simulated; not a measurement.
{"formula": "LaYPt", "space_group": "P4/nmm", "property": "orbital make-up of the electronic states", "method": {"name": "r²SCAN, with Löwdin's projections of the states", "program": "our DFT code", "known_error": "In our tests on 61 crystals, our DFT code and VASP agreed within 0.05 eV on a centre and 1 point on a share nine times in ten, but another choice of orbitals often changes a share by 10 to 60% of itself, and typically moves a centre by 0.1 eV, or by 0.3 for an early metal's d and 0.7 for a metal's p."}, "notes": ["Our DFT code projects the states on free atoms' orbitals, made orthogonal by Löwdin's method, and our own script averages over energy, so counts and shares are approximate.", "A shell's centre is the mean energy of the middle 80% of its filled states, over all its element's atoms, and its marks are the means around their 10% and 90% points. Its count includes its share of the bonds, so a formally empty shell has one too.", "Energies are from the Fermi level, and states are counted down to −12 eV, or −17 for La 5d and Y 4d. A shell may have gaps between its marks, so its centre is a mean and needn't be a level. Weight in a distant band can pull a mark far out, and the centre too.", "Densities of states are of both spins, and are converged to about 5%, except beside narrow peaks and in dips. Those at the Fermi level are averaged over about 0.1 eV, so beside a steep edge they take in its tail.", "The rest of the states lies in shells that aren't named, such as most elements' outer s, or in no orbital, as between the atoms. Most metals' empty p shells aren't projected on, so their neighbours' counts and shares take in part of that weight.", "The d shells of La and Y are wide enough to take in part of the neighbours' states, so their weight in the filled states and at the Fermi level can be too high.", "The f shell of La is empty in the free atom, so its count is mixed in from other states, and its weight in the filled states and at the Fermi level depends much on the projection.", "These states are calculated without spin–orbit coupling, which would split Pt 5d."], "values": {"filled_shells": {"La 5d": {"electrons_per_atom": 2.3, "centre_eV": -1.45, "lower_mark_eV": -4.0, "upper_mark_eV": -0.1}, "La 4f": {"electrons_per_atom": 0.1, "centre_eV": -2.14, "lower_mark_eV": -3.9, "upper_mark_eV": -0.1}, "Y 4d": {"electrons_per_atom": 2.1, "centre_eV": -2.08, "lower_mark_eV": -4.0, "upper_mark_eV": -0.2}, "Pt 5d": {"electrons_per_atom": 8.9, "centre_eV": -3.54, "lower_mark_eV": -3.9, "upper_mark_eV": -3.2}}, "states_at_the_fermi_level_per_eV_per_atom": 1.12, "mean_states_per_eV_per_atom_in_ranges_from_the_fermi_level": {"−1.5 to 0 eV": 0.81, "−0.3 to 0 eV": 1.35, "0 to 0.3 eV": 1.0, "0 to 1.5 eV": 0.9}, "shares_at_the_fermi_level_percent": {"La 5d": 45, "Y 4d": 27, "Pt 5d": 5, "La 4f": 3, "the rest": 19}, "states_at_the_fermi_level_per_eV_per_atom_of_its_element": {"La 5d": 1.51, "La 4f": 0.097, "Y 4d": 0.92, "Pt 5d": 0.17}}, "structure": {"origin_choice": 2, "cell": {"a": 4.886, "c": 7.028}, "sites": [["La", "2c", 0.25, 0.25, 0.3872], ["Y", "2a", 0.75, 0.25, 0], ["Pt", "2c", 0.25, 0.25, 0.7829]], "relaxed_in": "r²SCAN", "starting_structure": "a calculated one from the Alexandria database"}, "ground_state": {"method": "r²SCAN", "program": "our DFT code", "energy_above_hull_meV_per_atom": 39, "magnetic_order": "none"}, "notes_on_the_results": {"notes": ["Within 1.5 eV of the Fermi level the density of states, per eV and atom and averaged over about 0.1 eV, is highest (2.01) at the upper end of that range. Within 1.5 eV of the Fermi level it is lowest (0.30) at −0.80 eV.", "The remaining notes are on the crystal's structure and ground state.", "The crystal's relaxation began in space group C2/m with 6 atoms in the primitive cell, and ended within 0.03 Å of the higher symmetry of space group P4/nmm."]}, "run_times": {"this_property": ["Our DFT code, r²SCAN single point with density of states (6 atoms, 245 k-points, 1,960-point k-mesh for the density of states): 43 s on 16 vCPUs (Intel Xeon)."]}}